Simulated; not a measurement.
{"formula": "C8H8Cu3I3N6S", "space_group": "P-1", "property": "spin–orbit splittings at the band edges", "method": {"name": "r²SCAN with spin–orbit coupling", "program": "dft", "known_error": "In our tests on 11 semiconductors with no atom heavier than tellurium, r²SCAN's split-off energies were typically 5% under the measured ones (in Carrier and Wei, arXiv:cond-mat/0403409), while its gaps are usually too narrow, and its spin splittings have had only one test against measurement (Sakano et al., arXiv:1205.3005)."}, "notes": ["The bands, and so the gap, were made self-consistent with spin–orbit coupling, with no atom moved.", "The crystal has an inversion, which with time reversal keeps every level twofold, so no band's spins are split.", "Coordinates of k are in the reciprocal axes of the conventional cell.", "The remaining notes are on the crystal's structure and ground state.", "r²SCAN binds monovalent Cu in halides too weakly against divalent Cu and the metal, by 0.3 to 0.5 eV for each Cu atom in our tests against measurement. So it makes the real CuCl, CuBr and CuI unstable, and halides with less Cu too stable.", "r²SCAN+rVV10 puts Cu's and Ag's filled d levels too high, so such a compound's gap is typically 0.6 to 1.1 eV too narrow, and can close."], "values": {"r²SCAN_gap_without_the_coupling_eV": 2.19, "r²SCAN_gap_with_the_coupling_eV": 2.12, "valence_top_at": "Γ", "conduction_bottom_at": "near k = (0.31, −0.31, 0.33)", "valence_spin_splitting_meV": 0, "valence_spin_splitting_coefficient_α_eV_Å": 0, "conduction_spin_splitting_meV": 0, "conduction_spin_splitting_coefficient_α_eV_Å": 0}, "structure": {"cell": {"a": 7.045, "b": 10.716, "c": 12.272, "alpha": 113.8, "beta": 99.42, "gamma": 102.15}, "sites": [["Cu", "2i", 0.0947, 0.307, 0.06], ["Cu", "2i", 0.2617, 0.734, 0.0654], ["Cu", "2i", 0.3207, 0.4835, 0.9298], ["C", "2i", 0.1324, 0.2077, 0.5029], ["C", "2i", 0.1723, 0.6849, 0.4538], ["C", "2i", 0.2863, 0.1008, 0.1078], ["C", "2i", 0.3241, 0.8295, 0.4952], ["C", "2i", 0.3246, 0.3147, 0.2805], ["C", "2i", 0.388, 0.0609, 0.191], ["C", "2i", 0.447, 0.0286, 0.7133], ["C", "2i", 0.4601, 0.1623, 0.3148], ["N", "2i", 0.2098, 0.1332, 0.5273], ["N", "2i", 0.2272, 0.0204, 0.9856], ["N", "2i", 0.251, 0.2294, 0.1573], ["N", "2i", 0.4333, 0.8965, 0.6258], ["N", "2i", 0.4446, 0.94, 0.1751], ["N", "2i", 0.4322, 0.291, 0.3647], ["H", "2i", 0.0967, 0.6372, 0.3551], ["H", "2i", 0.1709, 0.0605, 0.93], ["H", "2i", 0.2455, 0.6124, 0.4723], ["H", "2i", 0.2519, 0.9038, 0.4798], ["H", "2i", 0.256, 0.9258, 0.9475], ["H", "2i", 0.2909, 0.4155, 0.3131], ["H", "2i", 0.3775, 0.0985, 0.6898], ["H", "2i", 0.4331, 0.813, 0.4408], ["S", "2i", 0.0207, 0.312, 0.4628], ["I", "2i", 0.0482, 0.2227, 0.8272], ["I", "2i", 0.1962, 0.6391, 0.8298], ["I", "2i", 0.3829, 0.5788, 0.1678]], "relaxed_in": "r²SCAN+rVV10", "starting_structure": "a measured one from the Crystallography Open Database"}, "ground_state": {"method": "r²SCAN+rVV10", "program": "dft", "energy_above_hull_meV_per_atom": 205, "magnetic_order": "none"}, "notes_on_the_results": {"notes": ["Without the coupling, neither edge is a threefold level that lies clear of the other bands, so no split-off energy is given."]}, "run_times": {"this_property": ["r²SCAN single point, 2 runs (58 atoms): 15 s (12 k-points) and 28 s (60 k-points) on 16 vCPUs (Intel Xeon).", "r²SCAN single point with band energies, 3 runs (58 atoms, 12 k-points): from 18 s (bands at 15 k-points) to 67 s (bands at 77 k-points) on 16 vCPUs (Intel Xeon), summing to 2.4 min.", "r²SCAN+SOC single point with band energies (58 atoms, 12 k-points, with a search for the band edges over many further k-points): 64 s on 16 vCPUs (Intel Xeon).", "Together these used 66 vCPU-minutes."]}}